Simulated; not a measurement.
{"title": "Cl₂ breaking its Cl–Cl bond, on bare anatase TiO₂(101)", "sort": "an etchant's dissociation", "process": "chemical etching, by neutral molecules or atoms in a vacuum, with no ions, light or solvent", "equation": "the surface + Cl₂(g) → Cl (on 1 O) + Cl (on 1 Ti)", "notation": "A star marks an atom that is bound to the rest of the solid, a dot a dangling bond, and (g) one molecule or atom in the gas.", "surface": "bare anatase TiO₂(101).", "molecules": ["Cl₂, chlorine"], "series": [{"series": "A molecule breaks one of its bonds on a bare surface (the surface: bare anatase TiO₂(101))", "what_changes": "the etchant", "here": "Cl₂"}, {"series": "A molecule breaks one of its bonds on a bare surface (the etchant: Cl₂)", "what_changes": "the surface and its site", "here": "bare anatase TiO₂(101)"}], "method": {"slab": "The slab was cut from the bulk crystal, with 4 corrugated layers, of which the lowest is held. Its back is bare and relaxed. For this record DFT relaxed all but the 36 held atoms of the slab's 144 (Ti₄₈O₉₆), in a periodic cell of 11.33 by 10.25 Å at 90° (1.16 nm²) that is 27.5 Å high.", "dft": "Plane-wave PAW DFT, with a cutoff of 540 eV (around which the plane waves fade out), the Γ point alone, Gaussian smearing of 0.01 eV and a dipole correction. Each gas is one molecule in a box, at the same cutoff. Structures were converged on r²SCAN+rVV10's own forces, to 0.03 eV/Å unless a doubt says otherwise, by our optimiser, in which a learned potential only chooses the next point. Each energy is then a single point with a search for lower electronic states, magnetic ones included. The values in HSE06-D3(BJ), rev-vdW-DF2, RPBE and ωB97M-V are such single points on r²SCAN+rVV10's structures, and not those methods' own minima or saddles. RPBE has no dispersion term, so can put a state that dispersion binds, as it does a large adsorbed molecule, far too high.", "search": "Paths were searched with the potential PET-MAD (PET-MAD-S 1.6, learned from r²SCAN without spin), with D3(BJ) added. From 2 choices of reacting atoms it relaxed 112 poses with the bonds half made, tried to climb from 16 of them to saddles, and drove the bonds from 10 other starts, and found 26 paths, repeats included. 4 of the lowest paths were then tried in DFT. The record gives one that runs downhill from the gas if there is one, and otherwise the lowest, preferring those without side reactions. Each saddle has a negative curvature in DFT, and was followed down on both sides. A lower path, or another reaction altogether, may exist. Any barrier between the gas and the path's start wasn't searched for in DFT. Beside those counts, a second search from 39 new starts, with another learned potential, offered DFT one further path. The lowest product was sought from poses of the whole gas, and then by 432 relaxations in another learned potential, with the fragments set down at random sites or as in like cases' products. DFT relaxed 3 of the forms that those searches gave. The times that are listed leave out those searches' runs on the potentials.", "zero_point_terms": "They are harmonic, from the vibrations of 11 atoms at and around the reacting bonds, with all the others held.", "warnings": "The optimiser's points go through the program's interface for dynamics, which can warn of a trajectory's energy whenever the search jumps to an unrelated structure. A real change of electronic state at a given structure shows against its single point, and is then listed as a doubt."}, "known_errors": ["This sort of step hasn't been checked against measurements. Where 17 saddles from the same search were set against experiments, mostly for small molecules on silicon and metals, r²SCAN+rVV10's energy from the gas was off by 0.38 eV on average (70% of their mean size), and too low in 16.", "In a random 44 steps with a whole barrier, a harder search from another seed moved that by a mean 0.04 eV (3%), and lowered no highest saddle by over 0.05 eV, but in two it found only a barrier 0.3 or 0.5 eV (5 or 48%) higher. Of eight with a partial or stray path, it lowered one by 1.05 eV (75% of those barriers' mean). Of 11 with no barrier, it gave a saddle in one. ", "Energies are electronic ones, extrapolated to no smearing, with no zero-point, thermal or entropy terms and no spin–orbit coupling. They hold for this slab and coverage, and the slab's size wasn't varied for this case.", "The usual search tries only some starts, at nearby pairs of sites, so for a dissociation it can miss a much easier route, such as an attack from another side or by a farther atom."], "reacting_bonds": {"mechanism_searched": "One Cl–Cl bond parts. The halves were drawn towards open atoms of the surface, but are free to end anywhere, or to part further.", "site_and_mechanism": "with Cl drawn to Ti and Cl to O", "bonds_to_break": ["Cl145–Cl146"], "pairs_that_the_search_drew_together": ["Ti133–Cl145", "O141–Cl146"]}, "outcome": "One saddle was found on the path. The lowest product found is another form of Cl (on 1 O) + Cl (on 1 Ti).", "values": [{"quantity": "barrier", "definition": "The energy of the saddle less that of the path's start.", "eV": {"r²SCAN+rVV10": 0.77, "HSE06-D3(BJ)": 0.89, "rev-vdW-DF2": 0.79, "RPBE": 1.1, "ωB97M-V": 1.08}, "agreement": "The slab's 4 methods with dispersion span 0.31 eV, or 40% of r²SCAN+rVV10's value.", "zero_point_term_to_add_eV": {"r²SCAN+rVV10": -0.02}}, {"quantity": "saddle's energy from the gas", "definition": "The energy of the saddle less that of the reactants apart. It's negative where the saddle lies below the gas's level.", "eV": {"r²SCAN+rVV10": 0.32, "HSE06-D3(BJ)": 0.43, "rev-vdW-DF2": 0.43, "RPBE": 1.24, "ωB97M-V": 0.65}, "agreement": "The slab's 4 methods with dispersion agree on the sign, and span 0.33 eV, or 103% of r²SCAN+rVV10's value. RPBE, without dispersion, has the same sign as r²SCAN+rVV10.", "zero_point_term_to_add_eV": {"r²SCAN+rVV10": -0.01}}, {"quantity": "reverse barrier", "definition": "The energy of the saddle less that of the path's end.", "eV": {"r²SCAN+rVV10": 0.45, "HSE06-D3(BJ)": 0.53, "rev-vdW-DF2": 0.4, "RPBE": 0.55, "ωB97M-V": 0.68}, "agreement": "The slab's 4 methods with dispersion span 0.28 eV, or 62% of r²SCAN+rVV10's value.", "zero_point_term_to_add_eV": {"r²SCAN+rVV10": -0.02}}, {"quantity": "largest rise", "definition": "Each method's own largest rise from one state to a later one, between the reactants and the products, among the states that it calculated. In r²SCAN+rVV10 it's from the path's start to the saddle.", "eV": {"r²SCAN+rVV10": 0.77, "HSE06-D3(BJ)": 0.89, "rev-vdW-DF2": 0.79, "RPBE": 1.24, "ωB97M-V": 1.08}, "agreement": "The slab's 4 methods with dispersion span 0.31 eV, or 40% of r²SCAN+rVV10's value.", "zero_point_term_to_add_eV": {"r²SCAN+rVV10": -0.02}}, {"quantity": "adsorption energy", "definition": "The energy of the path's start less that of the reactants apart. It's negative where the gas binds, before it reacts. Only places near the reacting sites were searched.", "eV": {"r²SCAN+rVV10": -0.45, "HSE06-D3(BJ)": -0.47, "rev-vdW-DF2": -0.36, "RPBE": 0.14, "ωB97M-V": -0.44}, "agreement": "The slab's 4 methods with dispersion agree on the sign, and span 0.11 eV, or 24% of r²SCAN+rVV10's value. RPBE, without dispersion, has the opposite sign to r²SCAN+rVV10.", "zero_point_term_to_add_eV": {"r²SCAN+rVV10": 0.02}}, {"quantity": "reaction energy", "definition": "The energy of the path's end less that of the reactants apart. It's negative where the step releases energy. The product is the minimum in which this path ends, and may not be the lowest.", "eV": {"r²SCAN+rVV10": -0.13, "HSE06-D3(BJ)": -0.1, "rev-vdW-DF2": 0.03, "RPBE": 0.69, "ωB97M-V": -0.03}, "agreement": "The slab's 4 methods with dispersion lie on both sides of zero, and span 0.16 eV, or 123% of r²SCAN+rVV10's value. RPBE, without dispersion, has the opposite sign to r²SCAN+rVV10.", "zero_point_term_to_add_eV": {"r²SCAN+rVV10": 0.01}}, {"quantity": "reaction energy to the lowest product found", "definition": "The energy of the same bond's splitting, to the lowest product of a separate search over sites and conformers, which a learned potential proposed and DFT relaxed. No path to that product was calculated. This case's series take this value. In it Cl145 is bonded to Ti133; Cl146 is bonded to O139.", "eV": {"r²SCAN+rVV10": -0.29, "HSE06-D3(BJ)": -0.3, "rev-vdW-DF2": -0.11, "RPBE": 0.61, "ωB97M-V": -0.18}, "agreement": "The slab's 4 methods with dispersion agree on the sign, and span 0.19 eV, or 66% of r²SCAN+rVV10's value. RPBE, without dispersion, has the opposite sign to r²SCAN+rVV10."}], "rate_constants": {"about": "log₁₀ of rates in s⁻¹ over one saddle at one site, by harmonic transition-state theory. Each takes its method's energies, and r²SCAN+rVV10's quantum vibrations of the atoms that the zero-point terms cover, with those under 50 cm⁻¹ raised to that. The spread is that of the methods with dispersion. It isn't the whole error, since tunnelling, other paths, anharmonic motion and the other atoms' entropy are left out. None is given where a barrier is too low for the theory, or from a molecule that the method binds by under 3kT. They haven't been checked against measurements, and aren't rates of growth or etching.", "tables": [{"of": "From the gas over the saddle. It's for a free site and an ideal gas at 1 Torr, and holds while adsorbed molecules mostly desorb again. None is given where they would mostly fill the site.", "rates": [{"celsius": 25, "log10_per_second": {"r²SCAN+rVV10": -3.7, "HSE06-D3(BJ)": -5.5, "rev-vdW-DF2": -5.6, "RPBE": -19.2, "ωB97M-V": -9.3}, "spread_in_decades": 5.6}, {"celsius": 250, "log10_per_second": {"r²SCAN+rVV10": -1.1, "HSE06-D3(BJ)": -2.2, "rev-vdW-DF2": -2.2, "RPBE": -10.0, "ωB97M-V": -4.3}, "spread_in_decades": 3.2}, {"celsius": 600, "log10_per_second": {"r²SCAN+rVV10": 0.4, "HSE06-D3(BJ)": -0.2, "rev-vdW-DF2": -0.3, "RPBE": -4.9, "ωB97M-V": -1.5}, "spread_in_decades": 1.9}]}, {"of": "From the path's start over the saddle. The molecule can desorb instead, so this doesn't rank gases by how readily they react.", "rates": [{"celsius": 25, "log10_per_second": {"r²SCAN+rVV10": -0.9, "HSE06-D3(BJ)": -3.0, "rev-vdW-DF2": -1.3, "RPBE": null, "ωB97M-V": -6.2}, "spread_in_decades": 5.3}, {"celsius": 250, "log10_per_second": {"r²SCAN+rVV10": 4.6, "HSE06-D3(BJ)": 3.4, "rev-vdW-DF2": 4.4, "RPBE": null, "ωB97M-V": 1.5}, "spread_in_decades": 3.1}, {"celsius": 600, "log10_per_second": {"r²SCAN+rVV10": 7.5, "HSE06-D3(BJ)": 6.8, "rev-vdW-DF2": 7.4, "RPBE": null, "ωB97M-V": 5.7}, "spread_in_decades": 1.8}]}, {"of": "Backwards from the path's end over the saddle.", "rates": [{"celsius": 25, "log10_per_second": {"r²SCAN+rVV10": 5.0, "HSE06-D3(BJ)": 3.6, "rev-vdW-DF2": 5.8, "RPBE": 3.3, "ωB97M-V": 1.1}, "spread_in_decades": 4.7}, {"celsius": 250, "log10_per_second": {"r²SCAN+rVV10": 8.2, "HSE06-D3(BJ)": 7.4, "rev-vdW-DF2": 8.6, "RPBE": 7.2, "ωB97M-V": 6.0}, "spread_in_decades": 2.6}, {"celsius": 600, "log10_per_second": {"r²SCAN+rVV10": 9.9, "HSE06-D3(BJ)": 9.4, "rev-vdW-DF2": 10.2, "RPBE": 9.3, "ωB97M-V": 8.6}, "spread_in_decades": 1.6}]}]}, "states": {"about": "All of these are r²SCAN+rVV10's, unless a key names another method. An atom's number is its place in the cell, and a bonded neighbour is any atom within about 1.3 times the sum of the covalent radii, which at a saddle can be a mere contact. Energies count from the surface before the step, with any arriving gas far away. An imaginary wavenumber is from DFT's curvature along a direction that the optimiser's model gave, so its size is a lower limit. A slab's gap and edges are those of the whole thin slab at its k-points, surface states and underside included, so they aren't the material's own. Where a molecule has no bound empty level, its LUMO is a state of its box. The dipole is the whole cell's, and is positive where its positive end is on top.", "in_order": [{"state": "the surface before the step", "is": "a minimum", "bonded_neighbours_Å": {"Ti133": "O109 1.77, O139 1.82, O127 1.97, O128 1.97, O123 2.03", "O141": "Ti135 1.82, Ti117 1.84"}, "bader_charges_e": {"Ti133": 2.29, "O141": -1.04}, "gap_eV": {"r²SCAN+rVV10": 2.89, "HSE06-D3(BJ)": 4.03}, "band_edges_from_the_vacuum_eV": {"r²SCAN+rVV10": {"highest_filled": -7.85, "lowest_empty": -4.96}, "HSE06-D3(BJ)": {"highest_filled": -8.58, "lowest_empty": -4.55}}, "dipole_e_Å": 0.0}, {"state": "the arriving gas", "is": "a molecule of Cl₂", "lengths_Å": {"Cl145–Cl146": 1.99}, "bonded_neighbours_Å": {"Cl145": "Cl146 1.99", "Cl146": "Cl145 1.99"}, "bader_charges_e": {"Cl145": 0.0, "Cl146": 0.0}, "homo_lumo_gap_eV": {"r²SCAN+rVV10": 3.47, "HSE06-D3(BJ)": 4.75}}, {"state": "the path's start", "is": "a minimum", "energy_eV": -0.45, "lengths_Å": {"Cl145–Cl146": 1.99, "Ti133–Cl145": 3.82, "O141–Cl146": 3.42}, "bonded_neighbours_Å": {"Ti133": "O109 1.79, O139 1.83, O127 1.96, O128 1.97, O123 2.04, Cl146 2.86", "O141": "Ti135 1.83, Ti117 1.84", "Cl145": "Cl146 1.99", "Cl146": "Cl145 1.99, Ti133 2.86"}, "bader_charges_e": {"Ti133": 2.3, "O141": -1.05, "Cl145": 0.03, "Cl146": 0.0, "sum over the atoms from the gas": 0.02}, "gap_eV": {"r²SCAN+rVV10": 2.89, "HSE06-D3(BJ)": 4.03}, "dipole_e_Å": 0.17, "other_bonds_since_the_reactants": "Ti133–Cl146 formed"}, {"state": "the saddle", "is": "a saddle", "energy_eV": 0.32, "lengths_Å": {"Cl145–Cl146": 2.6, "Ti133–Cl145": 2.4, "O141–Cl146": 1.73}, "imaginary_wavenumber_per_cm": 113, "bonded_neighbours_Å": {"Ti133": "O139 1.81, O127 1.97, O128 1.98, O109 1.99, O123 2.16, Cl145 2.40", "O141": "Cl146 1.73, Ti135 1.91, Ti117 2.14", "Cl145": "Ti133 2.40", "Cl146": "O141 1.73, Ti117 2.90"}, "bader_charges_e": {"Ti133": 2.32, "O141": -0.93, "Cl145": -0.52, "Cl146": 0.23, "sum over the atoms from the gas": -0.29}, "gap_eV": {"r²SCAN+rVV10": 1.97, "HSE06-D3(BJ)": 2.91}, "dipole_e_Å": -0.3, "other_bonds_since_the_reactants": "Ti117–Cl146 formed"}, {"state": "the path's end", "is": "a minimum", "energy_eV": -0.13, "lengths_Å": {"Cl145–Cl146": 3.52, "Ti133–Cl145": 2.24, "O141–Cl146": 1.67}, "bonded_neighbours_Å": {"Ti133": "O139 1.82, O127 1.96, O128 2.01, O109 2.11, O123 2.12, Cl145 2.24", "O141": "Cl146 1.67, Ti135 2.00, Ti117 2.11", "Cl145": "Ti133 2.24", "Cl146": "O141 1.67"}, "bader_charges_e": {"Ti133": 2.3, "O141": -0.92, "Cl145": -0.55, "Cl146": 0.28, "sum over the atoms from the gas": -0.28}, "gap_eV": {"r²SCAN+rVV10": 2.35, "HSE06-D3(BJ)": 3.4}, "dipole_e_Å": -0.19}]}, "structures": {"about": "Positions in Å of the reacting groups and the atoms that hold them, with the vacuum along +z. The minima and saddles are r²SCAN+rVV10's. The slab is periodic in its plane, so two bonded atoms may be printed a cell apart.", "the path's start": "O109 1.90 1.97 16.46; Ti117 3.77 -1.32 17.37; O123 1.89 -0.93 17.36; O127 -0.01 0.52 18.12; O128 3.78 0.51 18.16; Ti133 1.89 1.02 17.98; Ti135 3.77 -4.09 17.93; O139 1.88 2.64 18.82; O141 3.76 -2.48 18.80; Cl145 0.31 0.56 21.43; Cl146 1.95 -0.18 20.57", "the saddle": "O109 1.85 2.01 16.53; Ti117 3.74 -1.20 17.25; O123 1.89 -0.91 17.41; O127 -0.03 0.57 18.07; O128 3.77 0.60 18.06; Ti133 1.86 1.06 18.27; Ti135 3.78 -4.19 17.85; O139 1.91 2.78 18.86; O141 3.92 -2.58 18.87; Cl145 1.67 0.49 20.59; Cl146 3.07 -1.63 20.03", "the path's end": "O109 1.87 2.01 16.53; Ti117 3.76 -1.14 17.20; O123 1.90 -0.89 17.38; O127 -0.03 0.56 18.11; O128 3.81 0.58 18.06; Ti133 1.87 0.98 18.37; Ti135 3.74 -4.18 17.86; O139 1.90 2.73 18.88; O141 3.82 -2.45 18.85; Cl145 1.90 0.11 20.43; Cl146 4.63 -2.11 20.26"}, "run_times": ["search for the step's paths with the learned potential PET-MAD and D3(BJ) (146 atoms): 1,420 s on 16 vCPUs (Intel Xeon).", "starts for a second search with the learned potential PET-MAD and D3(BJ) (146 atoms): 353 s on 8 vCPUs (Intel Xeon).", "searches for saddles and their ends with a learned potential, and not DFT (146 atoms): 53 s on one shared H100.", "single points on a second search's paths with the learned potential PET-MAD and D3(BJ) (146 atoms): 63 s on 4 vCPUs (Intel Xeon).", "r²SCAN+rVV10 relaxation, with the learned potential PET-MAD choosing the steps, 5 runs (144 to 146 atoms): 49 to 103 s each on 16 vCPUs (AMD EPYC, AMD EPYC 9755, Intel Xeon, Intel Xeon 6975P-C).", "r²SCAN+rVV10 single point, with a search for lower electronic states, 8 runs (144 to 146 atoms): 75 to 465 s each on 16 vCPUs (AMD EPYC, AMD EPYC 9755, AMD EPYC 9R45, Intel Xeon).", "r²SCAN+rVV10 relaxation of a molecule in the DFT code, with the learned potential PET-MAD choosing the steps (2 atoms): 11 s on 8 vCPUs (AMD EPYC).", "r²SCAN+rVV10 single point of a molecule in the DFT code, with a search for lower electronic states (2 atoms): 11 s on 8 vCPUs (AMD EPYC).", "r²SCAN+rVV10 search for saddles and their ends in the DFT code, with the learned potential PET-MAD choosing the steps (146 atoms): 2,122 s on 16 vCPUs (AMD EPYC).", "rev-vdW-DF2 single point, with a search for lower electronic states, 2 runs (144 to 146 atoms): 60 to 71 s each on 16 vCPUs (AMD EPYC, Intel Xeon 6975P-C).", "RPBE single point, with a search for lower electronic states, 2 runs (144 to 146 atoms): 67 to 73 s each on 16 vCPUs (AMD EPYC, Intel Xeon 6975P-C).", "HSE06-D3(BJ) single point, with a search for lower electronic states (146 atoms): 19 s on one H100.", "ωB97M-V single point, with a search for lower electronic states (146 atoms): 40 s on one H100.", "rev-vdW-DF2 single point of a molecule in the DFT code, with a search for lower electronic states (2 atoms): 10 s on 8 vCPUs (AMD EPYC).", "RPBE single point of a molecule in the DFT code, with a search for lower electronic states (2 atoms): 5 s on 8 vCPUs (AMD EPYC).", "HSE06-D3(BJ) single point of a molecule in the DFT code, with a search for lower electronic states (2 atoms): 11 s on 8 vCPUs (AMD EPYC).", "ωB97M-V single point of a molecule in the DFT code, with a search for lower electronic states (2 atoms): 27 s on 8 vCPUs (AMD EPYC).", "HSE06-D3(BJ) single point, with a search for lower electronic states (144 atoms): 16 s on one H200.", "ωB97M-V single point, with a search for lower electronic states (144 atoms): 31 s on one H200.", "rev-vdW-DF2 single points on 3 structures in the DFT code, with a search for lower electronic states (146 atoms): 340 s on 16 vCPUs (Intel Xeon 6975P-C).", "RPBE single points on 3 structures in the DFT code, with a search for lower electronic states (146 atoms): 263 s on 16 vCPUs (Intel Xeon).", "HSE06-D3(BJ) single points on 3 structures in the DFT code, with a search for lower electronic states (146 atoms): 2,390 s on 16 vCPUs (Intel Xeon).", "ωB97M-V single points on 3 structures in the DFT code, with a search for lower electronic states (146 atoms): 3,151 s on 16 vCPUs (AMD EPYC).", "r²SCAN+rVV10 force constants by finite differences in the DFT code, 4 runs (144 to 146 atoms): 510 to 1,408 s each on 16 vCPUs (AMD EPYC, AMD EPYC 9755).", "r²SCAN+rVV10 force constants by finite differences in the DFT code (2 atoms): 37 s on 8 vCPUs (AMD EPYC)."]}